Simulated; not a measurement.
{"formula": "CaPd8Zn4", "space_group": "I4/mmm", "property": "electric field gradients and quadrupole couplings", "method": {"name": "r²SCAN", "program": "our DFT code", "known_error": "In our tests on 74 crystals, 83 quadrupole couplings of various elements lay typically 10% from the measured ones, and within 25% four times in five, though small ones can be far off."}, "notes": ["The gradients are for atoms at rest. Vzz is the tensor's principal value of largest size. A coupling is the size of eQVzz/h, for the isotope's tabulated quadrupole moment Q (Stone, IAEA, INDC(NDS)-0833, 2021). A site's number counts its element's sites in the structure's order."], "caution": "Some of these results are doubtful; see the notes after them.", "structure": {"cell": {"a": 8.762, "c": 5.25}, "sites": [["Ca", "2a", 0, 0, 0], ["Pd", "8i", 0.343, 0, 0], ["Pd", "8j", 0.2771, 0.5, 0], ["Zn", "8f", 0.25, 0.25, 0.25]], "relaxed_in": "r²SCAN", "starting_structure": "a calculated one from the Alexandria database"}, "values": {"sites": {"Ca": {"Vzz_1e21_V_per_m2": -0.33, "asymmetry": 0.0, "isotope": "43Ca", "quadrupole_coupling_size_MHz": 0.321, "highest_NQR_line_MHz": 0.069}, "Pd1": {"Vzz_1e21_V_per_m2": -3.06, "asymmetry": 0.62, "isotope": "105Pd", "quadrupole_coupling_size_MHz": 48.9, "highest_NQR_line_MHz": 13.8}, "Pd2": {"Vzz_1e21_V_per_m2": -1.32, "asymmetry": 0.43, "isotope": "105Pd", "quadrupole_coupling_size_MHz": 21.1, "highest_NQR_line_MHz": 6.11}, "Zn": {"Vzz_1e21_V_per_m2": 3.51, "asymmetry": 0.11, "Vzz_axis": "at 80° to its shortest bond (to Pd)", "isotope": "67Zn", "quadrupole_coupling_size_MHz": 10.4, "highest_NQR_line_MHz": 3.1}}}, "ground_state": {"method": "r²SCAN", "program": "our DFT code", "energy_above_hull_meV_per_atom": 42, "magnetic_order": "none"}, "notes_on_the_results": {"notes": ["Among the atoms of Zn, Vzz lies along 4 different directions.", "The gradient at Pd1 and Pd2 is what is left of large parts that cancel. In our repeats of gradients over 0.3 × 10²¹ V/m² that passed our other checks, our DFT code's and VASP's sizes differed by over a quarter at 3 of 36 sites of Pd and 12 of 55 of Pt.", "At Ca, Pd1 and Pd2, a coarser mesh of k-points may change the gradient by up to a quarter, or by 0.04 × 10²¹ V/m² where it is small."]}, "run_times": {"this_property": ["Our DFT code, r²SCAN single point with electric field gradients (13 atoms, 1,215 k-points): 21 s on 16 vCPUs (Intel Xeon).", "Our DFT code, r²SCAN single point with electric field gradients (13 atoms, 500 k-points): 23 s on 4 vCPUs (AMD EPYC).", "Together these used 7.1 vCPU-minutes."]}}